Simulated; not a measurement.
{"formula": "Ba2ZnNbO6", "space_group": "Fm-3m", "property": "optical response and colour of a metal", "method": {"name": "r²SCAN", "program": "dft", "known_error": "In our tests on 21 metals, its reflectance near 633 nm missed the measured one by 4 percentage points in the median, but by 19 to 28 in copper, TiN and AuAl₂, and in an earlier test by 38 in VN."}, "notes": ["The spectrum is that of independent particles, without local fields or spin–orbit coupling. The free electrons' damping isn't calculated, but taken as 0.1 eV. The transitions between bands are smeared by 0.1 eV, and their lifetimes, which would smooth peaks and dips, are left out.", "A reflectance is a flat surface's at normal incidence, and the colour is that of its mirror reflection in daylight. They and ε are means over polarisations. The film is free-standing and has that mean ε, and the sunlight is AM1.5G. The sphere is far smaller than the wavelength, and a value for a range is a mean over photon energy. The dip is the lowest clear local minimum from 390 to 750 nm, and its place is only rough.", "These are the figures of the magnetic order that is given, and can change much with that order. The plasma energy and colour can be far off if the moments are false.", "The lowest plasmon is taken as the first energy at which ε₁ rises through zero with an ε₂ under 2, or under 5 if that zero is sharp. The strongest peak of energy loss can lie far higher.", "The remaining notes are on the crystal's structure and ground state.", "r²SCAN can give a metal moments that are too large, or that the real one lacks, and can choose the wrong order."], "caution": "The crystal's structure or ground state is in some doubt; see the notes after the results.", "values": {"unscreened_plasma_energy_of_free_electrons_eV": 2.39, "lowest_plasmon_eV": 1.58, "interband_onset_eV": null, "width_of_clear_window_above_plasmon_eV": 0.1, "reflectance_percent": {"450 nm": 9, "550 nm": 5, "633 nm": 1, "650 nm": 1}, "permittivity_at_633_nm": {"ε1": 1.3, "ε2": 0.32}, "dip_in_reflectance": {"wavelength_nm": 630, "reflectance_percent": 1}, "interband_ε2": {"0.5 eV": 13, "0.75 eV": 5.8, "1 eV": 1.6, "1.25 eV": 2.6, "1.5 eV": 0.91, "2 eV": 0.15, "3 eV": 0.24, "5 eV": 2.7}, "colour_CIELAB": {"L*": 26, "a*": -9, "b*": -17, "C*": 20}, "sunlight_absorbed_by_an_opaque_piece_percent": 72, "daylight_through_a_10_nm_film_percent": 98, "absorption_of_a_small_sphere_in_water_um2_per_um3": {"400 to 700 nm": 2.1, "700 to 1350 nm": 28}, "mean_interband_ε2_from_800_to_2500_nm": 4.1}, "structure": {"cell": {"a": 8.158}, "sites": [["Ba", "8c", 0.25, 0.25, 0.25], ["Zn", "4a", 0, 0, 0], ["Nb", "4b", 0.5, 0.5, 0.5], ["O", "24e", 0.2563, 0, 0]], "relaxed_in": "r²SCAN", "starting_structure": "a calculated one from the Alexandria database"}, "ground_state": {"method": "r²SCAN", "program": "dft", "energy_above_hull_meV_per_atom": 84, "magnetic_order": "ferromagnetic"}, "notes_on_the_results": {"notes": ["With the transitions between bands, the lowest plasmon lies at 1.58 eV, where the mean ε₁ rises through zero and ε₂, with the free electrons' part, is 0.88.", "Up to 8 eV, the mean ε₂ of the transitions between bands has local peaks of 2.9 at 1.3 eV, 0.27 at 2.9 eV and 6.7 at 5.5 eV. It is already over 1 at 0.3 eV, the lowest energy that is looked at, so no onset is given. But it falls under 1 higher up. Counting only energies below 5 eV, it stays there longest from 1.75 eV, and that stretch ends at 4.35 eV. It stays under 1 from the plasmon up to 1.68 eV, which is a clear window of 0.10 eV.", "Between 0.5 and 5 eV, a small sphere of it in water absorbs with its most prominent peak at 1.08 eV, where its cross-section for each volume is 57 μm² per μm³ and ε is −3.3 + 2.0i. The sphere's plasmon needs ε₁ near −3.5 and a small ε₂.", "The remaining notes are on the crystal's structure and ground state.", "The crystal's carriers and moments are those of holes in its anions' p bands. A functional without exact exchange spreads such holes too far, and so can a hybrid on the same symmetric structure. A real crystal would probably trap them, on single anions or in bonds between two, and not be a magnetic metal."]}, "run_times": {"this_property": ["r²SCAN single point with independent-particle optics (10 atoms, 9×9×9 k-mesh, 99 bands, k·p interpolation between the k-points, spin-polarised): 90 s on 4 vCPUs (Intel Xeon)."]}}